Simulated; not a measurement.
{"formula": "MgZnO2", "space_group": "P3m1", "property": "point defect", "of": {"defect": "Li on Zn's site"}, "method": {"name": "DD-RSH-CAM supercell at one k-point, with the atoms held where r²SCAN left them after a search in PBEsol, and corrected for its size", "program": "VASP 6.6.1, with our DFT code for the band gap and the permittivities, and pydefect 0.10.1 for the correction", "known_error": "Four deep acceptors' levels were 0.4 to 1.2 eV deeper than measured."}, "notes": ["Charges from +1 to −1 were calculated, in a supercell of 72 atoms whose images lie 9.8 Å apart. There, at one mean-value k-point, away from Γ, VASP relaxed eight defect structures with PBEsol, and then, with r²SCAN, the best at each charge that the defect held. A relaxation stops, often at its first step in the second functional, once it is predicted to gain under 4 meV more in the first or 8 meV in the second, and that gain is counted. One that runs out of steps may have up to 50 meV left. The size correction (after Kumagai and Oba) uses a static permittivity of 7.0 to 7.5 by axis.", "VASP then ran DD-RSH-CAM on four of the defect's structures and on the perfect cell, with the atoms held. Those are the states that were stable in r²SCAN or might become so, and the hybrid hasn't tested any other charge. The valence-band top is the perfect cell's highest level, moved by r²SCAN's step from its k-point to the true top, and the gap of 5.4 eV is DD-RSH-CAM's by our DFT code. DD-RSH-CAM's share of exact exchange falls from 100% at short range to 29% at long range, which is the inverse of the crystal's electronic permittivity, and is half way between at 0.3 Å.", "This Li has no valence electron left to give once the defect's charge is −1, so at +1 the further holes are on the host's atoms, some of which may have formed a new bond. Only the nearest neighbours are listed, so longer bonds may be left out.", "In our tests on nine oxides of Zn, Cd or main-group metals, DD-RSH-CAM's gap was always wider than the measured one, by 0.7 eV on average. So this gap may be too wide, and levels may lie nearer one edge or both than is given.", "The remaining notes are on the crystal's structure and ground state.", "The gap of an oxide of Zn, Cd, In or tetravalent Sn in r²SCAN is often half the real one."], "caution": "Some of these results are doubtful; see the notes after them.", "structure": {"cell": {"a": 3.261, "c": 5.128}, "sites": [["Mg", "1a", 0, 0, 0], ["Zn", "1b", "1/3", "2/3", 0.4939], ["O", "1a", 0, 0, 0.6131], ["O", "1b", "1/3", "2/3", 0.1078]], "relaxed_in": "r²SCAN", "starting_structure": "a calculated one from the Materials Project"}, "values": {"host_band_gap_eV": 5.43, "stable_charges": [1, 0, -1], "further_charges_may_be_stable": true, "transition_levels": [{"charges": "+1/0", "above_valence_band_eV": 1.17, "below_conduction_band_eV": 4.26}, {"charges": "0/-1", "above_valence_band_eV": 1.96, "below_conduction_band_eV": 3.47}]}, "ground_state": {"method": "r²SCAN", "program": "our DFT code", "energy_above_hull_meV_per_atom": 53, "magnetic_order": "none"}, "notes_on_the_results": {"notes": ["As the Fermi level rises through the gap, the defect's charge goes from +1 to 0, then −1. (+1/0) lies 1.17 eV above the valence-band top and 4.26 eV below the conduction-band bottom. (0/−1) lies 1.96 eV above the valence-band top and 3.47 eV below the conduction-band bottom.", "Counting from the valence-band top, the study from r²SCAN's energies, in HSE06's gap of 3.5 eV, has (0/−1) at 1.01 eV. That puts (0/−1) 2.52 eV below HSE06's conduction-band bottom. That study's energy at a charge of 0 isn't plain r²SCAN's, whose self-interaction tends to spread a carrier. The trapped hole's energy is taken from its orbital, as calculated in the same structure without that carrier.", "At a charge of −1, it has 4 O at 1.99 Å, where Zn had 4 O at 1.98 Å. At a charge of 0, with one unpaired electron and 82% of the atoms' spin on one O, it has 3 O at 1.92 to 1.95 Å, where Zn had 4 O at 1.98 Å (of which 1 O is now 2.35 Å away). At a charge of +1, it has 4 O at 1.85 to 2.12 Å, where Zn had 4 O at 1.98 Å, and lies 0.4 Å off the site, and one O atom has moved 1.3 Å off its site.", "At a charge of +1, DD-RSH-CAM leaves a force of 1.8 eV/Å, net of any in the perfect cell, on an atom, so that state might gain up to some tenths of an eV by relaxing. With self-interaction taken out, the study in r²SCAN traps a hole 1.01 eV from the valence-band top, at a charge of 0. Methods can differ by half an eV or more on such a carrier, even on one structure.", "No starting structure put a second hole into the first one's distortion, so a state with two may lie lower than any here, which would deepen its level or add one.", "Another form of this crystal is 3 meV per atom lower, so this one may be unstable to a distortion that this supercell can't hold."]}, "run_times": {"this_property": ["Our DFT code, r²SCAN DFPT permittivity and Born charges with their ground state (4 atoms, 384 k-points, further k-points of its own for the field's response): 14 s on 4 vCPUs (AMD EPYC).", "Our DFT code, RPA@r²SCAN dielectric matrix at one q-point with its ground state (4 atoms, 9 k-points, 424 empty bands, 150 eV screening cutoff): 4 s on 4 vCPUs (AMD EPYC).", "Our DFT code, DD-RSH-CAM single point (4 atoms, 240 k-points): 16 s on 16 vCPUs (AMD EPYC).", "Our DFT code, r²SCAN single point (4 atoms, 240 k-points): 5 s on 4 vCPUs (AMD EPYC).", "Our DFT code, HSE06 single point (4 atoms, 240 k-points): 8 s on 16 vCPUs (AMD EPYC).", "Our DFT code, r²SCAN single point with band energies (4 atoms, 450 k-points, bands at 4 k-points): 6 s on 4 vCPUs (AMD EPYC).", "Our DFT code, r²SCAN DFPT Γ-point phonons, permittivity and Born charges with their ground state (4 atoms, 384 k-points, further k-points of its own for the field's response): 30 s on 4 vCPUs (Intel Xeon Platinum 8488C).", "pydefect, finite-size charge corrections, 12 runs: 2 to 3 s each on 4 vCPUs, summing to 27 s.", "Its runs, timed or not, include those on the perfect crystal, and the semilocal search for the defect's structures."]}}